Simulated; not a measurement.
{"formula": "InGaAs2", "space_group": "R3m", "property": "surface energy and band edges", "of": {"face": "(1 1 -2 0)", "termination": "InGaAs2, with InGaAs2 at 2.07 Å beneath it as cut"}, "method": {"name": "r²SCAN+rVV10 on a slab, with HSE06 for the band edges that are marked so", "program": "dft", "known_error": "In our tests on ten faces, ionisation energies were on average 0.4 eV off in HSE06 and 0.8 in r²SCAN, and up to 1.1 and 1.7 too low (MgO), and seven faces' affinities 0.3 and 0.4 eV off on average, and up to 0.9 and 1.2; the surface energy is untested."}, "notes": ["The cut breaks 4.1 Ga–As (2.51 Å) and 4.1 In–As (2.58 Å) bonds per nm², for the two new faces together.", "The slab is bare and stoichiometric. A learned potential (PET-OMat) chose its cut and starting positions, from which r²SCAN+rVV10 relaxed it, with its middle held. A reconstruction may have been missed."], "caution": "The crystal's structure or ground state is in some doubt; see the notes after the results.", "structure": {"cell": {"a": 4.147, "c": 20.384}, "sites": [["In", "3a", 0, 0, 0], ["Ga", "3a", 0, 0, 0.4995], ["As", "3a", 0, 0, 0.1291], ["As", "3a", 0, 0, 0.619]], "relaxed_in": "r²SCAN+rVV10", "starting_structure": "a calculated one from the Alexandria database", "slab": {"atoms": 40, "thickness_A": 20.7, "surface_cell": {"a": 7.18, "b": 7.2, "gamma": 70.6}}}, "values": {"surface_energy_J_per_m2": 0.69, "ionisation_energy_eV": 4.95, "electron_affinity_eV": 4.78, "ionisation_energy_hse06_eV": 5.09, "electron_affinity_hse06_eV": 4.59, "gap_at_face_eV": 0.16, "tensile_surface_stress_averaged_over_directions_N_per_m": 0.8, "outer_atoms_move_out_from_slab_middle_A": {"As": {"least": 0.04, "greatest": 0.43}, "Ga": -0.57, "In": -0.35}}, "ground_state": {"method": "r²SCAN+rVV10", "program": "dft", "energy_above_hull_meV_per_atom": 34, "magnetic_order": "none"}, "notes_on_the_results": {"notes": ["The remaining notes are on the crystal's structure and ground state.", "Another structure of this formula, one from Alexandria in space group I-42d, lies 25 meV per atom below the crystal.", "In r²SCAN+rVV10, a gap as narrow as this crystal's is often half the real one, or less."]}, "run_times": {"this_property": ["The learned potential PET-OMat, first guess at the structure, which DFT may not use (4 atoms): 10 s on 4 vCPUs (AMD EPYC).", "The learned potential PET-OMat, screening and relaxations of candidate slabs, 4 runs (at most 128 atoms): from 29 s (1 face) to 3.4 min (12 faces) on 16 vCPUs, summing to 5.5 min.", "r²SCAN+rVV10 relaxation in a fixed cell, 4 runs (cell with vacuum): from 31 s (28 atoms, 12 k-points, 4 steps) to 75 s (40 atoms, 16 k-points, 5 steps) on 16 vCPUs (AMD EPYC), summing to 3.8 min.", "r²SCAN+rVV10 single point, 18 runs: from 20 s (28 atoms, 8 k-points, cell with vacuum) to 4.6 min (56 atoms, 56 k-points, cell with vacuum) on 16 vCPUs (AMD EPYC), summing to 26 min.", "r²SCAN+rVV10 single point, 7 runs: from 19 s (4 atoms, 272 k-points) to 1.9 min (4 atoms, 2,128 k-points) on 4 vCPUs (AMD EPYC), summing to 4.4 min.", "r²SCAN+rVV10 single point with band energies, 2 runs (40 atoms, cell with vacuum): 76 s (21 k-points, bands at 21 k-points) and 84 s (16 k-points, bands at 20 k-points) on 16 vCPUs (AMD EPYC).", "r²SCAN+rVV10 single point with band energies (4 atoms, 196 k-points, bands at 1 k-point): 8 s on 4 vCPUs (AMD EPYC).", "HSE06 single point with band energies, 2 runs (4 atoms, 196 k-points): 16 s (bands at 3 k-points) and 24 s (bands at 2 k-points) on 16 vCPUs (AMD EPYC).", "HSE06 single point, 2 runs (28 atoms, cell with vacuum): 9.3 min (9 k-points) and 13 min (8 k-points) on 16 vCPUs (AMD EPYC).", "Together these used 17 vCPU-hours.", "These runs were for 6 cuts of its faces together."]}}